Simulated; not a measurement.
{"formula": "Sc4Ru3Ga", "space_group": "R-3m", "property": "Mössbauer parameters", "of": {"nucleus": "99Ru"}, "method": {"name": "r²SCAN", "program": "dft", "known_error": "In our tests its isomer shifts missed 11 measured ones by 0.06 mm/s on average, of a range of 1.9."}, "notes": ["The parameters are for atoms at rest. Velocities are for the γ ray of 89.4 keV. The coupling is eQVzz, for the excited level's tabulated quadrupole moment Q of +231 mb (Stone, IAEA, INDC(NDS)-0833, 2021). A site's number counts its element's sites in the structure's order.", "The isomer shift is against Ru metal, from the density at the nucleus by a straight line that is fitted to the measured shifts of 11 sites. Four of those are complex ions, which we calculated in salts of our own choice. We haven't compared this nucleus's calculated couplings with measured ones."], "values": {"sites": {"Ru1": {"isomer_shift_mm_per_s": -0.16, "quadrupole_coupling_mm_per_s": 0.15, "Vzz_1e21_V_per_m2": 1.95, "asymmetry": 0, "Vzz_axis": "along c (towards a neighbouring Sc)"}, "Ru2": {"isomer_shift_mm_per_s": -0.04, "quadrupole_coupling_mm_per_s": -0.16, "Vzz_1e21_V_per_m2": -2.01, "asymmetry": 0, "Vzz_axis": "along c (towards a neighbouring Sc)"}}, "mean_isomer_shift_mm_per_s": -0.08}, "structure": {"cell": {"a": 4.561, "c": 22.357}, "sites": [["Sc", "6c", 0, 0, 0.1206], ["Sc", "6c", 0, 0, 0.3717], ["Ru", "3a", 0, 0, 0], ["Ru", "6c", 0, 0, 0.2479], ["Ga", "3b", 0, 0, 0.5]], "relaxed_in": "r²SCAN", "starting_structure": "a calculated one from the Alexandria database"}, "ground_state": {"method": "r²SCAN", "program": "dft", "energy_above_hull_meV_per_atom": 7, "magnetic_order": "none"}, "notes_on_the_results": {"notes": ["By Löwdin's projections, Ru1's d orbitals hold 7.60 electrons, and dxy + dx²−y² − (dxz + dyz)/2 − dz² is +0.02, with z along the axis of Vzz; Ru2's d orbitals hold 7.56 electrons, and dxy + dx²−y² − (dxz + dyz)/2 − dz² is −0.01, with z along the axis of Vzz. These counts move charge from anions to cations, so they compare only between sites with like neighbours, and to about 0.03 electron. A positive imbalance makes Vzz more positive, but uneven p orbitals, which aren't counted, often outweigh it."]}, "run_times": {"this_property": ["r²SCAN single point with electric field gradients (8 atoms, 2,916 k-points): 11 s on 16 vCPUs (AMD EPYC).", "r²SCAN single point with electric field gradients (8 atoms, 1,372 k-points): 28 s on 4 vCPUs (AMD EPYC).", "r²SCAN single point (8 atoms, 864 k-points): 23 s on 4 vCPUs (AMD EPYC).", "Together these used 6.3 vCPU-minutes."]}}